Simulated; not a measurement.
{"formula": "Ga2GeSe", "space_group": "I-42d", "property": "point defect", "of": {"defect": "Ga vacancy"}, "method": {"name": "HSE06 supercell at one k-point, with the atoms held where r²SCAN left them after a search in PBEsol, and corrected for its size", "program": "VASP 6.6.1, with our DFT code for the band gap and the permittivities, and pydefect 0.10.1 for the correction", "known_error": "This sort of defect wasn't checked systematically, but donors' levels deeper than 0.1 eV were 0.3 eV from measured ones on average, and anion vacancies' 0.5 eV."}, "notes": ["Charges from +3 to −3 were calculated, in a supercell of 48 atoms whose images lie 10.7 Å apart. There, at one mean-value k-point, away from Γ, VASP relaxed 31 defect structures with PBEsol, and then, with r²SCAN, the best at each charge that the defect held. A relaxation stops, often at its first step in the second functional, once it is predicted to gain under 4 meV more in the first or 8 meV in the second, and that gain is counted. One that runs out of steps may have up to 50 meV left. The size correction (after Kumagai and Oba) uses a static permittivity of 15.5 to 16.4 by axis.", "VASP then ran HSE06 on six of the defect's structures and on the perfect cell, with the atoms held. Those are the states that were stable in r²SCAN or might become so, and the hybrid hasn't tested any other charge. The valence-band top is the perfect cell's highest level, moved by r²SCAN's step from its k-point to the true top, and the gap of 1.2 eV is HSE06's by our DFT code.", "At a charge of −1 or above, the vacancy's holes can bond the anions around it in many ways. So further starting structures brought those anions together, or moved one towards the empty site. The most promising new structures, if any, were also relaxed in r²SCAN, and count where it finds them clearly lower. A still lower one isn't ruled out."], "values": {"host_band_gap_eV": 1.2, "stable_charges": [1, -1], "transition_levels": [{"charges": "+1/-1", "above_valence_band_eV": 0.36, "below_conduction_band_eV": 0.84}]}, "structure": {"cell": {"a": 5.728, "c": 11.579}, "sites": [["Ga", "8d", 0.2283, 0.25, 0.125], ["Ge", "4a", 0, 0, 0], ["Se", "4b", 0, 0, 0.5]], "relaxed_in": "r²SCAN", "starting_structure": "a calculated one from the Alexandria database"}, "ground_state": {"method": "r²SCAN", "program": "our DFT code", "energy_above_hull_meV_per_atom": 0, "magnetic_order": "none"}, "notes_on_the_results": {"notes": ["A hybrid can put a charge's structures and spins in another order than r²SCAN does, and tends to favour bonds between anions. So any other one that r²SCAN had relaxed was to be repeated too, if by r²SCAN's differences of energy it would come within 0.2 eV of being stable in HSE06, within 0.5 eV at a charge that HSE06 hadn't yet run, or within 0.8 eV where it has more such bonds than r²SCAN's choice. That added two runs, at a charge of +1, but none of them changes the stable states.", "As the Fermi level rises through the gap, the defect's charge goes from +1 to −1. (+1/−1) lies 0.36 eV above the valence-band top and 0.84 eV below the conduction-band bottom. It takes more than one electron at once (negative U), and there the charge 0 lies 0.33 eV higher by a hydrogen-like estimate.", "Counting from the valence-band top, the study from r²SCAN's energies, in the same gap, has (+1/−1) at 0.27 eV; (−1/−2) at 1.08 eV.", "At a charge of −1, its 2 nearest Ge (at first 2.42 Å away) move about 0.5 Å inwards, and its 2 nearest Se (at first 2.56 Å away) move by under 0.05 Å on average, and two Ge have formed a bond of 2.80 Å. At a charge of +1, its 2 nearest Ge (at first 2.42 Å away) move about 0.35 Å outwards, and its 2 nearest Se (at first 2.56 Å away) move about 0.1 Å inwards.", "The remaining notes are on the crystal's structure and ground state.", "At its size, the gap in r²SCAN is typically 20 to 40% too narrow, by our tests, and can be under half the real one."]}, "run_times": {"this_property": ["Our DFT code, r²SCAN single point (8 atoms, 75 k-points): 15 s on 4 vCPUs (Intel Xeon).", "Our DFT code, HSE06 single point with band energies (8 atoms, 75 k-points, bands at 1 k-point): 26 s on 16 vCPUs (AMD EPYC).", "Our DFT code, r²SCAN single point with band energies (8 atoms, 5×5×5 k-mesh, bands at 4 k-points): 10 s on 4 vCPUs (AMD EPYC).", "Our DFT code, r²SCAN DFPT Γ-point phonons, permittivity and Born charges with their ground state (8 atoms, 147 k-points, further k-points of its own for the field's response): 79 s on 16 vCPUs (AMD EPYC).", "pydefect, finite-size charge corrections, 48 runs: 2 to 3 s each on 4 vCPUs, summing to 2.1 min.", "Its runs, timed or not, include those on the perfect crystal, and the semilocal search for the defect's structures."]}}